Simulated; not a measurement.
{"formula": "La4Sn2Sb", "space_group": "I-42d", "property": "Mössbauer parameters", "of": {"nucleus": "121Sb"}, "method": {"name": "r²SCAN", "program": "dft", "known_error": "In our tests its isomer shifts missed 16 measured ones by 0.5 mm/s on average, and its quadrupole couplings missed 83 measured ones of various elements, three of them Sb's, by 10% in the median."}, "notes": ["The parameters are for atoms at rest. Velocities are for the γ ray of 37.13 keV. The coupling is eQVzz, for the ground level's tabulated quadrupole moment Q of −543 mb (Stone, IAEA, INDC(NDS)-0833, 2021).", "The hyperfine field rests on the calculated magnetic order, leaves out its orbital and dipolar parts, and isn't given as a value. At Sb in Pd₂MnSb it was 15% too large (Phys. Rev. C 13, OSTI 7362589).", "The isomer shift is against InSb, from the density at the nucleus by a straight line that is fitted to the measured shifts of 16 sites. In our tests that line put InSb itself at +0.47 mm/s, and not at zero. How well it ranks similar crystals hasn't been tested.", "Spin–orbit coupling is left out, which can move the gradients at and beside Sn and Sb. In our tests it moved some heavy elements' by next to nothing, and Bi's in Bi₂Se₃ by over half.", "The gradients are those of the magnetic state, whose order, uneven filling of the orbitals or slight distortion can give a site a gradient or an asymmetry that the structure's symmetry forbids."], "caution": "The crystal's structure or ground state is in some doubt; see the notes after the results.", "structure": {"cell": {"a": 9.813, "c": 9.794}, "sites": [["La", "16e", 0.0708, 0.1807, 0.3061], ["Sn", "8d", 0.3741, 0.25, 0.125], ["Sb", "4a", 0, 0, 0]], "relaxed_in": "r²SCAN", "starting_structure": "a calculated one, made by putting other elements into a structure from the Materials Project or the Crystallography Open Database and relaxing it with the learned potential PET-OMat"}, "values": {"sites": {"Sb": {"isomer_shift_mm_per_s": 1.14, "quadrupole_coupling_mm_per_s": -3.61, "Vzz_1e21_V_per_m2": 8.24, "asymmetry": 0, "Vzz_axis": "along c", "contact_hyperfine_field_T": null}}}, "ground_state": {"method": "r²SCAN", "program": "dft", "energy_above_hull_meV_per_atom": 2, "magnetic_order": "ferromagnetic", "kind_of_order_is_decided_in_this_method": false}, "notes_on_the_results": {"notes": ["At Sb the calculation gives a contact hyperfine field of −2.6 T, counted as positive along the crystal's net spin moment.", "By Löwdin's projections, Sb's valence shell holds 1.54 s and 3.83 p electrons, of which the p orbital along the axis of Vzz holds 1.26 electrons, and the two across it 1.28 each on average. These counts move charge from anions to cations, so they compare only between sites with like neighbours, and to about 0.03 electron. In our tests an imbalance of under 0.2 electron followed the gradient poorly. In a few test crystals an s electron was worth about −19 mm/s of shift, and a p electron +1.", "The remaining notes are on the crystal's structure and ground state.", "The magnetic order is undecided, since the lowest states are too close to rank with confidence. DFT often gives a metal weak moments that the real one lacks, so this one's may not be real."]}, "run_times": {"this_property": ["r²SCAN single point with electric field gradients, 2 runs (14 atoms, spin-polarised): 57 s (192 k-points) and 2.0 min (8×8×8 k-mesh) on 16 vCPUs (AMD EPYC).", "r²SCAN single point (14 atoms, 192 k-points, spin-polarised): 67 s on 16 vCPUs (AMD EPYC).", "Together these used 66 vCPU-minutes."]}}